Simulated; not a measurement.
{"formula": "ZrV6Ge6", "space_group": "P6/mmm", "property": "relaxed structure and formation energy", "method": {"name": "r²SCAN", "program": "dft", "known_error": "On alloys and other crystals with few anions or none in our tests, it missed measured formation enthalpies by 0.05 eV per atom and volumes by 1.5% on average. Its competing phases and elements may have used any of our builds. Put on one zero, their energies agreed within 0.13 meV per atom in nine of ten, but about one magnetic run in fifty ended in another state."}, "notes": ["A learned potential took the relaxation's first steps, and DFT finished it. No distortion of lower symmetry was looked for, except any that an order of spins or orbitals brings, so the crystal may be unstable against one.", "The hull is built from a list of measured and predicted phases of these elements, in the same method. Most of those were relaxed by a learned potential and then loosely by DFT, which in a few left the potential's cell as it was.", "In our tests the cohesive energies of 22 transition metals missed by 0.4 eV per atom on average, and a compound carries its elements' errors in proportion.", "The states at the Fermi level are averaged over about 0.1 eV.", "A label such as Ge1 counts that element's sites, in the structure's order.", "The formation energy is relative to ω-Zr (lower in r²SCAN than its usual form), bcc V and diamond Ge.", "Our list of phases has no other structure of this formula, so none was compared."], "values": {"formation_energy_eV_per_atom": -0.482, "energy_above_hull_meV_per_atom": 0, "cohesive_energy_eV_per_atom": 4.87, "band_gap_eV": 0.0, "states_at_fermi_level_per_eV_per_atom": 0.41, "unenhanced_sommerfeld_coefficient_mJ_per_K2_per_mol_of_atoms": 0.96, "density_g_per_cm3": 7.13, "volume_Å3_per_atom": 14.91, "magnetic_order": "none", "dimensions_of_bonding": 3, "is_polar": false, "nearest_neighbours_Å": {"V–Ge": 2.57, "Zr–Ge": 2.84}, "neighbours": {"Zr": "8 Ge (2 at 2.84 and 6 at 2.98 Å) and 12 V at 3.32 Å", "V": "6 Ge (2 at 2.57, 2 at 2.58 and 2 at 2.69 Å), 4 V at 2.58 Å and 2 Zr at 3.32 Å [distorted icosahedron]", "Ge1": "6 V at 2.57 Å, 3 Zr at 2.98 Å and 3 Ge at 2.98 Å", "Ge2": "6 V at 2.58 Å and 3 Ge at 2.98 Å", "Ge3": "6 V at 2.69 Å, 1 Ge at 2.72 Å and 1 Zr at 2.84 Å"}, "lowest_mixture_of_other_formulas": [{"formula": "V5Ge3", "space_group": "I4/mcm", "share_of_atoms": 0.554, "formation_energy_eV_per_atom": -0.422, "structure_is_from": "the Materials Project"}, {"formula": "Zr2V3Ge4", "space_group": "Pnma", "share_of_atoms": 0.346, "formation_energy_eV_per_atom": -0.672, "structure_is_from": "the Materials Project"}, {"formula": "Ge", "share_of_atoms": 0.1}], "energy_above_that_mixture_meV_per_atom": -16}, "structure": {"cell": {"a": 5.16, "c": 8.406}, "sites": [["Zr", "1a", 0, 0, 0], ["V", "6i", 0.5, 0, 0.2494], ["Ge", "2c", "1/3", "2/3", 0], ["Ge", "2d", "1/3", "2/3", 0.5], ["Ge", "2e", 0, 0, 0.3382]], "relaxed_in": "r²SCAN", "before_relaxation": {"source": "a calculated one from the Open Quantum Materials Database", "space_group": "P6/mmm", "cell": {"a": 5.173, "c": 8.447}, "sites": [["Zr", "1a", 0, 0, 0], ["V", "6i", 0.5, 0, 0.2492], ["Ge", "2c", "1/3", "2/3", 0], ["Ge", "2d", "1/3", "2/3", 0.5], ["Ge", "2e", 0, 0, 0.3407]]}}, "notes_on_the_results": {"notes": ["The relaxed crystal is itself among the listed phases, one built by analogy with a form of ZrMn₆Ge₆.", "No lower state came from starting with parallel spins."]}, "run_times": {"relaxation_and_ground_state": ["The learned potential PET-OMat, first guess at the structure, which DFT may not use (13 atoms): 11 s on 4 vCPUs (AMD EPYC).", "r²SCAN single point, 5 runs (13 atoms): from 8 s (245 k-points, light settings) to 26 s (600 k-points) on 4 vCPUs, summing to 80 s.", "r²SCAN relaxation (13 atoms, 245 k-points, 6 steps): 8 s on 16 vCPUs (AMD EPYC).", "r²SCAN single point with band energies (13 atoms, 320 k-points, bands at 125 k-points): 13 s on 16 vCPUs (AMD EPYC).", "Together these used 12 vCPU-minutes."]}}